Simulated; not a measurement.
{"series": "on several surfaces: first ZrCl₄ binds at X–H and loses Cl as HCl; and in this step H₂O replaces the grafted group's Cl with OH, releasing HCl", "what_changes": "the surface", "about": "These values are gathered from the members' own records, and the series may have further members that aren't given here. A pair of members is compared in the methods that have both. The methods disagree on it if two put it in opposite orders, each by more than any stated margin, and it's otherwise too close to tell if one is within that margin. Signs are counted likewise. A percentage is null where the mean size is within the margin. Agreement between methods doesn't show that they're right.", "quantities": [{"quantity": "the barrier from the lowest earlier minimum on the surface to the saddle, in eV", "methods_and_checks": ["Plane-wave PAW DFT on slabs in the DFT code, with no zero-point terms. A learned potential proposed the structures, r²SCAN+rVV10 converged them, and any other method is a single point on those. This sort of step missed our check against measurements. Against 4 measured apparent activation energies, of silanes with silica's OH and of water with Al–CH₃, with zero-point terms added, r²SCAN+rVV10 was off by 0.27 eV on average (31% of their mean size), and too low in 2. On the same structures the error was 0.26 eV (30%) in HSE06-D3(BJ), 0.28 eV (33%) in rev-vdW-DF2, 0.48 eV (56%) in RPBE. Of 5 differences over 0.3 eV between those cases, r²SCAN+rVV10 had the right sign in 3, and was off by 0.45 eV (55%) on average. One reference was measured in supercritical CO₂, and one is our slope through two measured rates. No barrier of a metal precursor, or on a nitride, was checked. As a rough test of energies, one molecule's ligand exchanges in r²SCAN+rVV10 released this share of a whole cycle's measured heat, which includes the film's condensation: 72% for Al₂O₃. RPBE has no dispersion term, so can put a state that dispersion binds, as it does a large adsorbed molecule, far too high. The methods' agreement is therefore also counted without it."], "members": [{"member": "amorphous InGaZnO₄ with 6.9 OH per nm²", "note": "Its own record lists a doubt. It lies at whichever site of one amorphous patch its own search chose, so a difference from another member can be that of their sites.", "r²SCAN+rVV10": 1.14, "HSE06-D3(BJ)": 1.22, "rev-vdW-DF2": 1.05, "RPBE": 0.95, "ωB97M-V": 1.04}, {"member": "hydroxylated hexagonal La₂O₃(0001), with 10.0 OH per nm²", "note": "Its own record lists a doubt. It counts from the gas bound at another site.", "r²SCAN+rVV10": 1.1, "HSE06-D3(BJ)": 1.16, "rev-vdW-DF2": 1.05, "RPBE": 0.98, "ωB97M-V": 1.03}, {"member": "α-cristobalite SiO₂(101) with 4.9 single silanols per nm²", "r²SCAN+rVV10": 1.02, "HSE06-D3(BJ)": 1.02, "rev-vdW-DF2": 0.92, "RPBE": 0.83, "ωB97M-V": 1.01}], "agreement": {"margin": 0.03, "all methods but RPBE": {"on_each_member's_sign": {"agree": 3, "disagree": 0}, "on_each_pair's_order": {"agree": 0, "disagree": 0, "too_close_to_tell": 3}}, "all methods": {"on_each_member's_sign": {"agree": 3, "disagree": 0}, "on_each_pair's_order": {"agree": 0, "disagree": 0, "too_close_to_tell": 3}}, "HSE06-D3(BJ) against r²SCAN+rVV10": {"on_each_member's_sign": {"agree": 3, "disagree": 0}, "on_each_pair's_order": {"agree": 3, "disagree": 0}, "mean_difference": 0.0467, "mean_absolute_difference_as_percent_of_the_mean_size": 4.3, "mean_absolute_difference_in_changes_between_members_as_percent_of_their_mean_size": 66.7}, "rev-vdW-DF2 against r²SCAN+rVV10": {"on_each_member's_sign": {"agree": 3, "disagree": 0}, "on_each_pair's_order": {"agree": 2, "disagree": 0, "too_close_to_tell": 1}, "mean_difference": -0.08, "mean_absolute_difference_as_percent_of_the_mean_size": 7.4, "mean_absolute_difference_in_changes_between_members_as_percent_of_their_mean_size": 41.7}, "ωB97M-V against r²SCAN+rVV10": {"on_each_member's_sign": {"agree": 3, "disagree": 0}, "on_each_pair's_order": {"agree": 0, "disagree": 0, "too_close_to_tell": 3}, "mean_difference": -0.06, "mean_absolute_difference_as_percent_of_the_mean_size": 5.5, "mean_absolute_difference_in_changes_between_members_as_percent_of_their_mean_size": 75.0}, "RPBE against r²SCAN+rVV10": {"on_each_member's_sign": {"agree": 3, "disagree": 0}, "on_each_pair's_order": {"agree": 2, "disagree": 0, "too_close_to_tell": 1}, "mean_difference": -0.167, "mean_absolute_difference_as_percent_of_the_mean_size": 15.3, "mean_absolute_difference_in_changes_between_members_as_percent_of_their_mean_size": 58.3}}}, {"quantity": "the largest rise on the whole way from the reactants to the products, any desorption included, in eV", "methods_and_checks": ["Plane-wave PAW DFT on slabs in the DFT code, with no zero-point terms. A learned potential proposed the structures, r²SCAN+rVV10 converged them, and any other method is a single point on those. This sort of step missed our check against measurements. Against 4 measured apparent activation energies, of silanes with silica's OH and of water with Al–CH₃, with zero-point terms added, r²SCAN+rVV10 was off by 0.27 eV on average (31% of their mean size), and too low in 2. On the same structures the error was 0.26 eV (30%) in HSE06-D3(BJ), 0.28 eV (33%) in rev-vdW-DF2, 0.48 eV (56%) in RPBE. Of 5 differences over 0.3 eV between those cases, r²SCAN+rVV10 had the right sign in 3, and was off by 0.45 eV (55%) on average. One reference was measured in supercritical CO₂, and one is our slope through two measured rates. No barrier of a metal precursor, or on a nitride, was checked. As a rough test of energies, one molecule's ligand exchanges in r²SCAN+rVV10 released this share of a whole cycle's measured heat, which includes the film's condensation: 72% for Al₂O₃. RPBE has no dispersion term, so can put a state that dispersion binds, as it does a large adsorbed molecule, far too high. The methods' agreement is therefore also counted without it."], "members": [{"member": "amorphous InGaZnO₄ with 6.9 OH per nm²", "note": "Its own record lists a doubt. It lies at whichever site of one amorphous patch its own search chose, so a difference from another member can be that of their sites.", "r²SCAN+rVV10": 1.42, "HSE06-D3(BJ)": 1.47, "rev-vdW-DF2": 1.27, "RPBE": 0.95, "ωB97M-V": 1.25}, {"member": "hydroxylated hexagonal La₂O₃(0001), with 10.0 OH per nm²", "note": "Its own record lists a doubt. It counts from the gas bound at another site.", "r²SCAN+rVV10": 1.59, "HSE06-D3(BJ)": 1.67, "rev-vdW-DF2": 1.45, "RPBE": 0.98, "ωB97M-V": 1.5}, {"member": "α-cristobalite SiO₂(101) with 4.9 single silanols per nm²", "r²SCAN+rVV10": 1.32, "HSE06-D3(BJ)": 1.25, "rev-vdW-DF2": 1.14, "RPBE": 0.85, "ωB97M-V": 1.26}], "agreement": {"margin": 0.03, "all methods but RPBE": {"on_each_member's_sign": {"agree": 3, "disagree": 0}, "on_each_pair's_order": {"agree": 2, "disagree": 0, "too_close_to_tell": 1}}, "all methods": {"on_each_member's_sign": {"agree": 3, "disagree": 0}, "on_each_pair's_order": {"agree": 1, "disagree": 0, "too_close_to_tell": 2}}, "HSE06-D3(BJ) against r²SCAN+rVV10": {"on_each_member's_sign": {"agree": 3, "disagree": 0}, "on_each_pair's_order": {"agree": 3, "disagree": 0}, "mean_difference": 0.02, "mean_absolute_difference_as_percent_of_the_mean_size": 4.6, "mean_absolute_difference_in_changes_between_members_as_percent_of_their_mean_size": 55.6}, "rev-vdW-DF2 against r²SCAN+rVV10": {"on_each_member's_sign": {"agree": 3, "disagree": 0}, "on_each_pair's_order": {"agree": 3, "disagree": 0}, "mean_difference": -0.157, "mean_absolute_difference_as_percent_of_the_mean_size": 10.9, "mean_absolute_difference_in_changes_between_members_as_percent_of_their_mean_size": 14.8}, "ωB97M-V against r²SCAN+rVV10": {"on_each_member's_sign": {"agree": 3, "disagree": 0}, "on_each_pair's_order": {"agree": 2, "disagree": 0, "too_close_to_tell": 1}, "mean_difference": -0.107, "mean_absolute_difference_as_percent_of_the_mean_size": 7.4, "mean_absolute_difference_in_changes_between_members_as_percent_of_their_mean_size": 40.7}, "RPBE against r²SCAN+rVV10": {"on_each_member's_sign": {"agree": 3, "disagree": 0}, "on_each_pair's_order": {"agree": 2, "disagree": 0, "too_close_to_tell": 1}, "mean_difference": -0.517, "mean_absolute_difference_as_percent_of_the_mean_size": 35.8, "mean_absolute_difference_in_changes_between_members_as_percent_of_their_mean_size": 51.9}}}, {"quantity": "the saddle's energy from the gas, in eV", "methods_and_checks": ["Plane-wave PAW DFT on slabs in the DFT code, with no zero-point terms. A learned potential proposed the structures, r²SCAN+rVV10 converged them, and any other method is a single point on those. This sort of step missed our check against measurements. Against 4 measured apparent activation energies, of silanes with silica's OH and of water with Al–CH₃, with zero-point terms added, r²SCAN+rVV10 was off by 0.27 eV on average (31% of their mean size), and too low in 2. On the same structures the error was 0.26 eV (30%) in HSE06-D3(BJ), 0.28 eV (33%) in rev-vdW-DF2, 0.48 eV (56%) in RPBE. Of 5 differences over 0.3 eV between those cases, r²SCAN+rVV10 had the right sign in 3, and was off by 0.45 eV (55%) on average. One reference was measured in supercritical CO₂, and one is our slope through two measured rates. No barrier of a metal precursor, or on a nitride, was checked. As a rough test of energies, one molecule's ligand exchanges in r²SCAN+rVV10 released this share of a whole cycle's measured heat, which includes the film's condensation: 72% for Al₂O₃. RPBE has no dispersion term, so can put a state that dispersion binds, as it does a large adsorbed molecule, far too high. The methods' agreement is therefore also counted without it."], "members": [{"member": "amorphous InGaZnO₄ with 6.9 OH per nm²", "note": "Its own record lists a doubt. It lies at whichever site of one amorphous patch its own search chose, so a difference from another member can be that of their sites.", "r²SCAN+rVV10": 0.22, "HSE06-D3(BJ)": 0.29, "rev-vdW-DF2": 0.16, "RPBE": 0.34, "ωB97M-V": 0.2}, {"member": "hydroxylated hexagonal La₂O₃(0001), with 10.0 OH per nm²", "note": "Its own record lists a doubt.", "r²SCAN+rVV10": 0.13, "HSE06-D3(BJ)": 0.22, "rev-vdW-DF2": 0.18, "RPBE": 0.58, "ωB97M-V": 0.14}, {"member": "α-cristobalite SiO₂(101) with 4.9 single silanols per nm²", "r²SCAN+rVV10": 0.0, "HSE06-D3(BJ)": 0.1, "rev-vdW-DF2": 0.02, "RPBE": 0.35, "ωB97M-V": 0.02}], "agreement": {"margin": 0.03, "all methods but RPBE": {"on_each_member's_sign": {"agree": 2, "disagree": 0, "too_close_to_tell": 1}, "on_each_pair's_order": {"agree": 2, "disagree": 0, "too_close_to_tell": 1}}, "all methods": {"on_each_member's_sign": {"agree": 2, "disagree": 0, "too_close_to_tell": 1}, "on_each_pair's_order": {"agree": 1, "disagree": 1, "too_close_to_tell": 1}}, "HSE06-D3(BJ) against r²SCAN+rVV10": {"on_each_member's_sign": {"agree": 2, "disagree": 0, "too_close_to_tell": 1}, "on_each_pair's_order": {"agree": 3, "disagree": 0}, "mean_difference": 0.0867, "mean_absolute_difference_as_percent_of_the_mean_size": 74.3, "mean_absolute_difference_in_changes_between_members_as_percent_of_their_mean_size": 13.6}, "rev-vdW-DF2 against r²SCAN+rVV10": {"on_each_member's_sign": {"agree": 2, "disagree": 0, "too_close_to_tell": 1}, "on_each_pair's_order": {"agree": 2, "disagree": 0, "too_close_to_tell": 1}, "mean_difference": 0.00333, "mean_absolute_difference_as_percent_of_the_mean_size": 37.1, "mean_absolute_difference_in_changes_between_members_as_percent_of_their_mean_size": 50.0}, "ωB97M-V against r²SCAN+rVV10": {"on_each_member's_sign": {"agree": 2, "disagree": 0, "too_close_to_tell": 1}, "on_each_pair's_order": {"agree": 3, "disagree": 0}, "mean_difference": 0.00333, "mean_absolute_difference_as_percent_of_the_mean_size": 14.3, "mean_absolute_difference_in_changes_between_members_as_percent_of_their_mean_size": 18.2}, "RPBE against r²SCAN+rVV10": {"on_each_member's_sign": {"agree": 2, "disagree": 0, "too_close_to_tell": 1}, "on_each_pair's_order": {"agree": 1, "disagree": 1, "too_close_to_tell": 1}, "mean_difference": 0.307, "mean_absolute_difference_as_percent_of_the_mean_size": 262.9, "mean_absolute_difference_in_changes_between_members_as_percent_of_their_mean_size": 150.0}}}, {"quantity": "the adsorption energy, in eV", "methods_and_checks": ["Plane-wave PAW DFT on slabs in the DFT code, with no zero-point terms. A learned potential proposed the structures, r²SCAN+rVV10 converged them, and any other method is a single point on those. This sort of step missed our check against measurements. Against 4 measured apparent activation energies, of silanes with silica's OH and of water with Al–CH₃, with zero-point terms added, r²SCAN+rVV10 was off by 0.27 eV on average (31% of their mean size), and too low in 2. On the same structures the error was 0.26 eV (30%) in HSE06-D3(BJ), 0.28 eV (33%) in rev-vdW-DF2, 0.48 eV (56%) in RPBE. Of 5 differences over 0.3 eV between those cases, r²SCAN+rVV10 had the right sign in 3, and was off by 0.45 eV (55%) on average. One reference was measured in supercritical CO₂, and one is our slope through two measured rates. No barrier of a metal precursor, or on a nitride, was checked. As a rough test of energies, one molecule's ligand exchanges in r²SCAN+rVV10 released this share of a whole cycle's measured heat, which includes the film's condensation: 72% for Al₂O₃. RPBE has no dispersion term, so can put a state that dispersion binds, as it does a large adsorbed molecule, far too high. The methods' agreement is therefore also counted without it."], "members": [{"member": "amorphous InGaZnO₄ with 6.9 OH per nm²", "note": "Its own record lists a doubt. It lies at whichever site of one amorphous patch its own search chose, so a difference from another member can be that of their sites.", "r²SCAN+rVV10": -0.93, "HSE06-D3(BJ)": -0.93, "rev-vdW-DF2": -0.88, "RPBE": -0.6, "ωB97M-V": -0.84}, {"member": "hydroxylated hexagonal La₂O₃(0001), with 10.0 OH per nm²", "note": "Its own record lists a doubt. In its adsorbed state a bond of the surface's own has already changed.", "r²SCAN+rVV10": -0.97, "HSE06-D3(BJ)": -0.94, "rev-vdW-DF2": -0.88, "RPBE": -0.4, "ωB97M-V": -0.89}, {"member": "α-cristobalite SiO₂(101) with 4.9 single silanols per nm²", "r²SCAN+rVV10": -1.02, "HSE06-D3(BJ)": -0.93, "rev-vdW-DF2": -0.9, "RPBE": -0.49, "ωB97M-V": -0.99}], "agreement": {"margin": 0.03, "all methods but RPBE": {"on_each_member's_sign": {"agree": 3, "disagree": 0}, "on_each_pair's_order": {"agree": 0, "disagree": 0, "too_close_to_tell": 3}}, "all methods": {"on_each_member's_sign": {"agree": 3, "disagree": 0}, "on_each_pair's_order": {"agree": 0, "disagree": 2, "too_close_to_tell": 1}}, "HSE06-D3(BJ) against r²SCAN+rVV10": {"on_each_member's_sign": {"agree": 3, "disagree": 0}, "on_each_pair's_order": {"agree": 0, "disagree": 0, "too_close_to_tell": 3}, "mean_difference": 0.04, "mean_absolute_difference_as_percent_of_the_mean_size": 4.1, "mean_absolute_difference_in_changes_between_members_as_percent_of_their_mean_size": 100.0}, "rev-vdW-DF2 against r²SCAN+rVV10": {"on_each_member's_sign": {"agree": 3, "disagree": 0}, "on_each_pair's_order": {"agree": 0, "disagree": 0, "too_close_to_tell": 3}, "mean_difference": 0.0867, "mean_absolute_difference_as_percent_of_the_mean_size": 8.9, "mean_absolute_difference_in_changes_between_members_as_percent_of_their_mean_size": 77.8}, "ωB97M-V against r²SCAN+rVV10": {"on_each_member's_sign": {"agree": 3, "disagree": 0}, "on_each_pair's_order": {"agree": 3, "disagree": 0}, "mean_difference": 0.0667, "mean_absolute_difference_as_percent_of_the_mean_size": 6.8, "mean_absolute_difference_in_changes_between_members_as_percent_of_their_mean_size": 66.7}, "RPBE against r²SCAN+rVV10": {"on_each_member's_sign": {"agree": 3, "disagree": 0}, "on_each_pair's_order": {"agree": 1, "disagree": 2}, "mean_difference": 0.477, "mean_absolute_difference_as_percent_of_the_mean_size": 49.0, "mean_absolute_difference_in_changes_between_members_as_percent_of_their_mean_size": 266.7}}}, {"quantity": "the reaction energy, in eV", "methods_and_checks": ["Plane-wave PAW DFT on slabs in the DFT code, with no zero-point terms. A learned potential proposed the structures, r²SCAN+rVV10 converged them, and any other method is a single point on those. This sort of step missed our check against measurements. Against 4 measured apparent activation energies, of silanes with silica's OH and of water with Al–CH₃, with zero-point terms added, r²SCAN+rVV10 was off by 0.27 eV on average (31% of their mean size), and too low in 2. On the same structures the error was 0.26 eV (30%) in HSE06-D3(BJ), 0.28 eV (33%) in rev-vdW-DF2, 0.48 eV (56%) in RPBE. Of 5 differences over 0.3 eV between those cases, r²SCAN+rVV10 had the right sign in 3, and was off by 0.45 eV (55%) on average. One reference was measured in supercritical CO₂, and one is our slope through two measured rates. No barrier of a metal precursor, or on a nitride, was checked. As a rough test of energies, one molecule's ligand exchanges in r²SCAN+rVV10 released this share of a whole cycle's measured heat, which includes the film's condensation: 72% for Al₂O₃. RPBE has no dispersion term, so can put a state that dispersion binds, as it does a large adsorbed molecule, far too high. The methods' agreement is therefore also counted without it."], "members": [{"member": "amorphous InGaZnO₄ with 6.9 OH per nm²", "note": "Its own record lists a doubt. It lies at whichever site of one amorphous patch its own search chose, so a difference from another member can be that of their sites.", "r²SCAN+rVV10": 0.41, "HSE06-D3(BJ)": 0.49, "rev-vdW-DF2": 0.31, "RPBE": 0.09, "ωB97M-V": 0.36}, {"member": "hydroxylated hexagonal La₂O₃(0001), with 10.0 OH per nm²", "note": "Its own record lists a doubt.", "r²SCAN+rVV10": 0.62, "HSE06-D3(BJ)": 0.73, "rev-vdW-DF2": 0.57, "RPBE": 0.55, "ωB97M-V": 0.61}, {"member": "α-cristobalite SiO₂(101) with 4.9 single silanols per nm²", "r²SCAN+rVV10": 0.3, "HSE06-D3(BJ)": 0.32, "rev-vdW-DF2": 0.24, "RPBE": 0.18, "ωB97M-V": 0.27}], "agreement": {"margin": 0.03, "all methods but RPBE": {"on_each_member's_sign": {"agree": 3, "disagree": 0}, "on_each_pair's_order": {"agree": 3, "disagree": 0}}, "all methods": {"on_each_member's_sign": {"agree": 3, "disagree": 0}, "on_each_pair's_order": {"agree": 2, "disagree": 1}}, "HSE06-D3(BJ) against r²SCAN+rVV10": {"on_each_member's_sign": {"agree": 3, "disagree": 0}, "on_each_pair's_order": {"agree": 3, "disagree": 0}, "mean_difference": 0.07, "mean_absolute_difference_as_percent_of_the_mean_size": 15.8, "mean_absolute_difference_in_changes_between_members_as_percent_of_their_mean_size": 28.1}, "rev-vdW-DF2 against r²SCAN+rVV10": {"on_each_member's_sign": {"agree": 3, "disagree": 0}, "on_each_pair's_order": {"agree": 3, "disagree": 0}, "mean_difference": -0.07, "mean_absolute_difference_as_percent_of_the_mean_size": 15.8, "mean_absolute_difference_in_changes_between_members_as_percent_of_their_mean_size": 15.6}, "ωB97M-V against r²SCAN+rVV10": {"on_each_member's_sign": {"agree": 3, "disagree": 0}, "on_each_pair's_order": {"agree": 3, "disagree": 0}, "mean_difference": -0.03, "mean_absolute_difference_as_percent_of_the_mean_size": 6.8, "mean_absolute_difference_in_changes_between_members_as_percent_of_their_mean_size": 12.5}, "RPBE against r²SCAN+rVV10": {"on_each_member's_sign": {"agree": 3, "disagree": 0}, "on_each_pair's_order": {"agree": 2, "disagree": 1}, "mean_difference": -0.17, "mean_absolute_difference_as_percent_of_the_mean_size": 38.3, "mean_absolute_difference_in_changes_between_members_as_percent_of_their_mean_size": 78.1}}}]}